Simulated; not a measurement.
{"material": "amorphous SiO₂/largely crystalline HfO₂ with an oxide layer of 50% La and 50% Sr", "family": "dipole layers between amorphous silica and largely crystalline hafnia", "design": {"dopant": "La", "codopant": "Sr", "share": 50}, "added_cations_1e14_per_cm2": {"La": 3.63, "Sr": 3.63}, "method": "Learned potentials made this structure. NEP89 quenched the two films, and PET-MAD relaxed them, and then, with every mass set to 25 u, melted the middle of the stack at 5000 K, held it at 3200 K for 4.5 ps, cooled it to 1400 K in 9 ps and then to 100 K, and relaxed it. r²SCAN at 500 eV (PAW, Γ point, dipole correction) then relaxed it for up to 12 steps, towards 0.12 eV/Å. Atoms tagged 0 stayed where the potentials put them, and those tagged 2 moved as one body. The undoped stacks' and crystalline oxides' values were calculated beforehand in the DFT code, with the same PAW files. A threshold shift is the vacuum step of a blank, which is the same stack with a layer of HfO₂, less this stack's.", "check_against_measurements": "This method missed its check: for six elements, differences between mean shifts were 0.32 V off, where 0.25 was allowed and predicting no change gives 0.44. That supports a large change's direction, and not its size. The other quantities are unchecked. Measured with Sr alone, in other stacks: the most negative of five caps of unknown dose (Kirsch et al., Applied Physics Letters, 2008), whose shifts were 0.25 to 0.6 V in size (Sivasubramani et al., VLSI Symposium 2007).", "limits": "There is no silicon channel, gate metal or fixed charge, and the layer was put at the interface by hand. The potentials have no explicit long-range electrostatics. PET-MAD's energies favour large dipoles more than r²SCAN's do, so it probably exaggerates differences between layers. The slab's free faces can set its gap. The melt's height is fixed by an assumed volume for each oxide, which the added thickness mostly repeats.", "note": "This is one small glass. Its step scatters from glass to glass by 0.6 to 1.2 V, depending on the layer, so only the mean of many is a prediction. A state's shares are as the DFT code divides it among the atoms, and another division would give other shares.", "zero_of_the_shifts": "The blank only adds HfO₂ to HfO₂, which should shift nothing, yet its vacuum step lies 0.26 ± 0.05 V from that of the stack with no layer, for an unknown cause. So the zero of these shifts is unsure by about that much, and those from the blank were mostly more negative than the measured ones.", "threshold_shift_of_all_cells_V": {"mean": -0.976, "standard_error": 0.083, "cells": 127, "mean_from_the_stack_with_no_layer": -0.716}, "r2SCAN": {"vacuum_step_hafnia_less_silica_eV": -1.258, "slab_gap_eV": 3.801, "highest_filled_state_shares": {"O": 0.94, "Si": 0.04, "Hf": 0.0, "La": 0.01, "Sr": 0.01}, "lowest_empty_state_shares": {"O": 0.39, "Si": 0.0, "Hf": 0.61, "La": 0.0, "Sr": 0.0}, "threshold_shift_V": -0.402, "largest_force_left_eV_per_angstrom": 0.063, "dopants": {"La": {"effective_coordination_number": 5.72, "oxygen_bond_angstrom": 2.467, "share_of_its_oxygens_on_Si": 0.55, "share_of_its_oxygens_on_Hf": 0.55}, "Sr": {"effective_coordination_number": 5.5, "oxygen_bond_angstrom": 2.542, "share_of_its_oxygens_on_Si": 0.68, "share_of_its_oxygens_on_Hf": 0.42}}, "Si_O_Si_bridges": 39, "oxygens_on_one_Si": 18, "O_O_bonds": 0}, "structure_from_the_learned_potentials": {"cell_angstrom": [10.5, 10.5, 29.0], "elements": "O O O O O O Si O O O O Si O Si O O O O O O Si Si O O O Si O O Si Si O O Si O O O Si Si O O O Si O Si O Si O O O O O Si Si Si O O Si Si O Si O Si O Si O O O Si O O O Si O Hf Hf O O Hf O Hf Hf O O Hf O O Hf O O O O O Hf Hf Hf O O O O O O Hf O Hf O O O Hf O Hf O Hf Hf Hf O O Hf O O O O O O Hf O O O O O O O O Hf O O O Hf Hf O O Hf Hf O O La Sr O O Sr O O La La Sr O O La O O O Sr O", "tags": "011100101001001010101011100101000010110010110100011001110010010011011101122211221122222221111111222122221222111221111121211112221121122121222111111111111111111111", "positions_angstrom": [[5.513, 0.102, 5.379], [9.475, 0.7, 9.607], [2.476, 3.705, 14.955], [7.385, 8.291, 13.373], [1.048, 9.253, 6.142], [4.401, 6.578, 8.267], [4.321, 3.376, 9.481], [0.268, 1.223, 5.338], [7.838, 0.3, 14.215], [9.171, 1.807, 7.324], [7.974, 6.078, 5.209], [2.886, 1.348, 11.089], [6.774, 4.021, 6.188], [9.333, 6.546, 7.951], [7.883, 2.173, 11.246], [2.059, 8.61, 8.456], [8.286, 10.12, 11.699], [5.366, 3.629, 8.269], [9.63, 6.604, 9.556], [2.837, 3.448, 8.829], [5.041, 7.696, 9.233], [8.251, 4.642, 5.988], [4.533, 4.535, 10.559], [10.337, 6.228, 12.124], [4.157, 6.304, 12.45], [6.03, 10.327, 8.393], [4.247, 4.987, 6.225], [6.69, 0.279, 9.805], [10.263, 1.562, 8.476], [2.376, 8.868, 10.007], [8.074, 7.434, 7.396], [4.642, 2.486, 5.97], [9.298, 1.867, 5.704], [9.106, 3.44, 5.266], [4.665, 0.137, 14.533], [2.879, 0.58, 5.878], [8.342, 9.528, 13.246], [0.852, 3.906, 14.985], [4.71, 0.629, 7.852], [7.489, 8.835, 5.283], [3.33, 1.166, 12.637], [4.408, 0.924, 6.262], [1.362, 7.818, 10.782], [3.13, 0.159, 13.984], [7.22, 0.104, 7.339], [5.269, 5.735, 11.404], [5.75, 8.758, 8.156], [9.016, 5.047, 7.377], [2.831, 7.26, 6.322], [1.792, 2.553, 11.006], [2.296, 10.431, 10.5], [1.318, 0.357, 6.258], [1.547, 7.996, 7.048], [1.51, 3.598, 9.767], [0.562, 5.534, 15.115], [1.254, 5.141, 10.171], [7.268, 7.373, 5.963], [4.265, 6.544, 6.645], [9.939, 9.404, 13.658], [5.257, 3.793, 6.657], [1.049, 0.831, 7.795], [7.826, 8.127, 17.359], [5.643, 7.14, 6.003], [7.098, 10.354, 5.727], [4.259, 1.946, 10.354], [3.955, 8.504, 10.152], [0.276, 7.023, 7.331], [8.136, 0.755, 10.555], [5.876, 6.87, 10.352], [0.202, 3.016, 9.039], [8.124, 0.929, 5.066], [0.373, 6.452, 10.643], [0.745, 10.408, 17.854], [0.501, 1.867, 23.504], [0.502, 7.122, 23.502], [5.754, 3.02, 23.925], [8.966, 1.672, 19.338], [7.391, 5.606, 19.677], [9.255, 8.272, 23.927], [9.252, 9.707, 22.398], [0.332, 0.634, 19.692], [9.349, 9.812, 20.325], [2.247, 8.27, 23.928], [7.501, 7.124, 23.507], [7.501, 0.618, 21.917], [4.001, 0.618, 21.915], [2.252, 4.456, 22.405], [5.752, 8.271, 23.934], [9.252, 5.83, 23.875], [4.252, 4.873, 18.099], [5.834, 6.804, 19.2], [0.317, 4.949, 18.092], [7.244, 3.733, 16.074], [10.202, 6.445, 16.779], [5.392, 3.165, 18.632], [5.425, 2.735, 16.686], [7.505, 3.344, 22.111], [4.002, 5.869, 21.92], [0.505, 5.861, 21.922], [6.03, 5.354, 16.028], [0.503, 3.335, 22.113], [4.001, 7.12, 23.506], [5.749, 0.58, 23.872], [2.251, 9.705, 22.397], [0.466, 2.953, 16.341], [0.502, 8.585, 22.104], [2.254, 5.828, 23.876], [5.753, 4.46, 22.401], [5.76, 9.758, 20.326], [4.116, 0.276, 19.66], [3.689, 2.172, 19.168], [5.751, 9.708, 22.403], [9.255, 4.458, 22.404], [7.59, 0.186, 19.728], [6.316, 8.102, 16.696], [7.363, 3.991, 18.422], [1.927, 8.762, 17.831], [2.01, 0.704, 15.024], [2.25, 3.017, 23.933], [8.452, 2.102, 16.621], [4.002, 3.343, 22.116], [9.282, 4.85, 20.243], [6.838, 3.285, 14.234], [4.061, 5.964, 19.786], [3.579, 10.173, 17.808], [9.251, 0.577, 23.871], [4.003, 8.592, 22.118], [0.501, 0.611, 21.919], [3.366, 7.362, 18.474], [5.644, 4.509, 20.312], [7.501, 5.87, 21.923], [0.546, 7.492, 18.711], [4.925, 6.674, 17.024], [9.252, 3.019, 23.93], [5.75, 5.829, 23.875], [7.809, 9.604, 18.043], [7.502, 1.874, 23.5], [0.526, 5.858, 19.817], [7.501, 8.592, 22.116], [2.25, 0.575, 23.869], [4.001, 1.87, 23.501], [9.603, 3.205, 17.991], [2.216, 10.037, 20.175], [8.306, 6.887, 18.37], [9.976, 1.003, 15.026], [6.103, 1.511, 12.794], [8.972, 7.953, 16.233], [8.908, 4.809, 16.449], [5.093, 8.209, 13.702], [6.079, 1.278, 18.896], [6.364, 5.065, 12.342], [1.025, 7.701, 13.744], [4.543, 4.743, 14.263], [6.256, 0.327, 16.399], [1.236, 7.898, 16.202], [10.408, 3.145, 13.901], [2.492, 1.99, 17.061], [0.822, 2.385, 18.852], [3.935, 6.776, 15.362], [2.756, 9.19, 13.417], [8.617, 4.241, 12.479], [2.268, 5.025, 20.262]]}, "structure_after_r2SCAN": {"cell_angstrom": [10.5, 10.5, 29.0], "elements": "O O O O O O Si O O O O Si O Si O O O O O O Si Si O O O Si O O Si Si O O Si O O O Si Si O O O Si O Si O Si O O O O O Si Si Si O O Si Si O Si O Si O Si O O O Si O O O Si O Hf Hf O O Hf O Hf Hf O O Hf O O Hf O O O O O Hf Hf Hf O O O O O O Hf O Hf O O O Hf O Hf O Hf Hf Hf O O Hf O O O O O O Hf O O O O O O O O Hf O O O Hf Hf O O Hf Hf O O La Sr O O Sr O O La La Sr O O La O O O Sr O", "tags": "011100101001001010101011100101000010110010110100011001110010010011011101122211221122222221111111222122221222111221111121211112221121122121222111111111111111111111", "positions_angstrom": [[5.513, 0.102, 5.379], [9.501, 0.637, 9.563], [2.578, 3.514, 14.816], [7.499, 8.079, 13.216], [1.048, 9.253, 6.142], [4.401, 6.578, 8.267], [4.322, 3.373, 9.473], [0.268, 1.223, 5.338], [7.874, 0.091, 14.116], [9.171, 1.807, 7.324], [7.974, 6.078, 5.209], [2.908, 1.332, 11.05], [6.774, 4.021, 6.188], [9.333, 6.546, 7.951], [7.97, 2.094, 11.24], [2.059, 8.61, 8.456], [8.318, 10.002, 11.604], [5.366, 3.629, 8.269], [9.631, 6.597, 9.553], [2.837, 3.448, 8.829], [5.049, 7.694, 9.229], [8.251, 4.642, 5.988], [4.514, 4.536, 10.543], [10.378, 6.179, 12.105], [4.209, 6.283, 12.423], [6.03, 10.327, 8.393], [4.247, 4.987, 6.225], [6.691, 0.277, 9.802], [10.263, 1.562, 8.476], [2.388, 8.861, 10.004], [8.074, 7.434, 7.396], [4.642, 2.486, 5.97], [9.298, 1.867, 5.704], [9.106, 3.44, 5.266], [4.721, 0.034, 14.449], [2.879, 0.58, 5.878], [8.412, 9.349, 13.128], [0.958, 3.742, 14.839], [4.71, 0.629, 7.852], [7.489, 8.835, 5.283], [3.386, 1.104, 12.578], [4.408, 0.924, 6.262], [1.372, 7.802, 10.766], [3.203, 0.031, 13.866], [7.22, 0.104, 7.339], [5.303, 5.718, 11.363], [5.75, 8.758, 8.156], [9.016, 5.047, 7.377], [2.831, 7.26, 6.322], [1.828, 2.554, 11.009], [2.288, 10.434, 10.456], [1.318, 0.357, 6.258], [1.547, 7.996, 7.048], [1.519, 3.591, 9.769], [0.687, 5.362, 14.984], [1.271, 5.142, 10.132], [7.268, 7.373, 5.963], [4.265, 6.544, 6.645], [10.019, 9.277, 13.516], [5.257, 3.793, 6.657], [1.049, 0.831, 7.795], [7.918, 7.945, 17.187], [5.643, 7.14, 6.003], [7.098, 10.354, 5.727], [4.276, 1.934, 10.319], [3.966, 8.503, 10.148], [0.276, 7.023, 7.331], [8.177, 0.687, 10.52], [5.905, 6.859, 10.321], [0.197, 3.002, 9.066], [8.124, 0.929, 5.066], [0.384, 6.439, 10.623], [0.847, 10.234, 17.715], [0.61, 1.664, 23.342], [0.61, 6.919, 23.34], [5.863, 2.817, 23.763], [9.06, 1.482, 19.186], [7.5, 5.419, 19.516], [9.364, 8.069, 23.764], [9.361, 9.504, 22.236], [0.427, 0.458, 19.536], [9.453, 9.62, 20.17], [2.355, 8.067, 23.766], [7.61, 6.92, 23.345], [7.61, 0.415, 21.755], [4.11, 0.415, 21.753], [2.36, 4.253, 22.243], [5.861, 8.068, 23.772], [9.361, 5.626, 23.713], [4.338, 4.679, 17.95], [5.932, 6.594, 19.034], [0.382, 4.777, 17.935], [7.327, 3.582, 15.925], [10.286, 6.26, 16.627], [5.49, 2.978, 18.483], [5.502, 2.562, 16.543], [7.614, 3.141, 21.948], [4.11, 5.666, 21.758], [0.613, 5.658, 21.76], [6.1, 5.19, 15.896], [0.612, 3.132, 21.951], [4.11, 6.917, 23.344], [5.857, 0.377, 23.71], [2.359, 9.502, 22.235], [0.554, 2.801, 16.187], [0.61, 8.382, 21.942], [2.363, 5.625, 23.714], [5.862, 4.258, 22.239], [5.872, 9.561, 20.166], [4.228, 0.085, 19.492], [3.795, 1.979, 19.02], [5.86, 9.505, 22.241], [9.364, 4.255, 22.242], [7.699, -0.011, 19.57], [6.401, 7.935, 16.539], [7.466, 3.818, 18.258], [2.014, 8.582, 17.718], [2.049, 0.52, 14.893], [2.358, 2.814, 23.771], [8.529, 1.932, 16.468], [4.111, 3.14, 21.954], [9.386, 4.646, 20.085], [6.909, 3.137, 14.092], [4.153, 5.76, 19.633], [3.685, 9.99, 17.654], [9.359, 0.374, 23.708], [4.111, 8.388, 21.955], [0.61, 0.408, 21.757], [3.461, 7.178, 18.358], [5.755, 4.312, 20.154], [7.609, 5.667, 21.76], [0.656, 7.321, 18.62], [5.012, 6.506, 16.911], [9.361, 2.816, 23.768], [5.858, 5.626, 23.713], [7.922, 9.422, 17.873], [7.611, 1.671, 23.338], [0.635, 5.656, 19.661], [7.61, 8.389, 21.954], [2.359, 0.372, 23.707], [4.109, 1.667, 23.339], [9.686, 3.021, 17.845], [2.322, 9.838, 20.016], [8.399, 6.712, 18.207], [10.034, 0.896, 14.829], [6.154, 1.357, 12.699], [9.043, 7.739, 16.048], [8.992, 4.641, 16.259], [5.23, 8.104, 13.724], [6.184, 1.095, 18.752], [6.4, 5.005, 12.26], [1.156, 7.587, 13.665], [4.599, 4.622, 14.143], [6.373, 0.191, 16.268], [1.309, 7.732, 16.093], [10.511, 3.013, 13.738], [2.59, 1.81, 16.907], [0.908, 2.214, 18.704], [3.982, 6.634, 15.282], [2.887, 9.072, 13.255], [8.651, 4.202, 12.418], [2.37, 4.816, 20.103]]}, "run_times": ["melt and quench of 2 cells with the learned potential PET-MAD, 64 runs (162 atoms): 2,197 to 5,242 s each on 4 vCPUs (AMD EPYC, Intel Xeon).", "r²SCAN relaxation, 128 runs (162 atoms): 117 to 1,333 s each on 16 vCPUs (AMD EPYC, Intel Xeon).", "HSE06 single point, 4 runs (162 atoms): 443 to 691 s each on 16 vCPUs (AMD EPYC)."]}